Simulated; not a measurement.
{"subject": "Diffusion of Hf along the coincidence interface of Ru(0001) with β-Si3N4(0001)", "series": ["Solutes and the host's own atoms diffusing along the coincidence interface of Ru(0001) with β-Si3N4(0001), in which the moving element changes", "Diffusion of Hf along interfaces of Ru (hcp), in which the liner or cap changes"], "method": "Plane-wave PAW r²SCAN, at a cutoff of 510 eV, with no spin–orbit coupling, zero-point energy, tunnelling or entropy. The periodic cell has 318 sites and one defect, 13.5 Å from its images. Its size is fixed, as are the atoms at its second interface, 12.5 Å away. The perfect crystal's cell has 96 sites, and meshes that are about as dense. A learned potential proposed the defect's forms and the hops between them, some of several atoms at once, from 4.5 Å into the Ru, where heights are negative, to 1.0 Å beyond the interface. The guest wasn't tried on the sites of the Si3N4 or inside that, where it may lie lower. An optimiser of ours then relaxed on r²SCAN's forces the forms that might be lowest, and the forms and saddles of the lowest routes, aiming at 0.03 eV/Å, on 2 k-points and with a Gaussian smearing of 0.25 eV. Those runs had no spin. It passed by those of the host's hops that the potential, corrected by the case's DFT results, put about 0.3 eV or more under their route's top. Hops in which atoms pass from site to site in a ring round the cell were left out. Each relaxed hop was traced from end to end, in steps that move no atom by more than about 1 Å, so a short one may have no points but its ends and its top. No frequencies were calculated. Each energy is a single point on 16 k-points, with a search for lower electronic states, extrapolated from a smearing of 0.15 eV. There the program solves a few k-points and interpolates to the rest, and the search's trials take a coarser mesh. The other methods are such single points on r²SCAN's deciding structures, on 16 k-points, scaled to their own volume of Ru: PBEsol (480 eV, lengths × 0.9954) and RPBE (480 eV, lengths × 1.0116). Lengths, charges and moments are r²SCAN's. A route is a chain of hops that carries Hf on without end, at least partly along the named direction, and its migration barrier is its highest point over that defect's lowest form. A guest and its vacancy or extra atom travel together, within about half the cell's width, so routes on which they part are left out. Each activation energy counts from the lowest state in its own cell, so where the interface binds the mover it can have a higher one than the crystal and still carry more. An activation energy adds the cost of forming that defect from the lowest state of Hf in the same cell, with the host's atoms taken from or given to the perfect crystal.", "known_errors": "In random cases without a gap, a second search, twice as hard and on another potential, changed the easiest direction's value by 0.03 eV on average (2% of the mean value), and by over 0.1 eV in 4 of 32, and the other direction's by 0.02 eV on average (1% of the mean value), and by over 0.1 eV in 3 of 32. In tests, mostly of metals' grain boundaries, a new search in a cell of about twice the area changed the easiest direction's value by 0.15 eV on average (8% of the mean value), and by over 0.1 eV in 7 of 12, and the other direction's by 0.13 eV on average (6% of the mean value), and by over 0.1 eV in 3 of 11. One ordered boundary or interface at 0 K isn't a real one, which is more disordered and has many routes.", "lab_check": "This sort missed its lab check, of activation energies along wires' interfaces. Differences between liners or caps were off by 0.39 eV, or 128% of their measured size. Real liners and caps are often amorphous, and ours are crystals.", "clean_interface": {"method": "r²SCAN", "surface_cells_of_wire_and_partner": [25, 3], "angle_between_their_shortest_lattice_vectors_deg": 30.0, "wire_strain_percent": 0, "partner_principal_strains_percent": [2.6, 2.6], "wire_thickness_A": 12.5, "partner_thickness_A": 12.0, "wire_atoms_in_a_full_layer": 25, "wire_atoms_added_at_the_interface": 0, "wires_outer_layers": [{"atoms": 25, "spacing_from_the_partners_first_layer_A": 2.01}], "pairs_across_the_interface": {"Ru-N": {"shortest_A": 2.09, "within_2.6_A": {"pairs_per_nm2": 11.4, "mean_A": 2.26}}, "Ru-Si": {"shortest_A": 2.3, "within_3.08_A": {"pairs_per_nm2": 17.1, "mean_A": 2.69}}}, "work_of_separation_J_m2": 2.63, "work_of_parting_one_layer_within_the_wire_J_m2": 5.14, "found_by": "learned potentials' searches over translations and the number of the wire's atoms, with the lowest forms relaxed in r²SCAN. The orientation and termination were chosen, and the interface was kept sharp."}, "in_the_perfect_crystal": [{"defect": "Hf on a site", "searched": {"PET-MAD": {"starts": 5, "forms": 1}, "r²SCAN": {"forms": 1}}, "forms": [{"form": "A", "Hf": {"neighbours_A": {"Ru": [2.71, 2.71, 2.71, 2.71, 2.71, 2.71, 2.76, 2.76, 2.76, 2.76, 2.76, 2.76]}, "next_atom_beyond_those_A": 3.77, "Voronoi_volume_A3": 14.4, "from_the_nearest_Ru_site_A": 0.0, "Bader_charge_e": 1.61}, "over_the_lowest_form_eV": {"r²SCAN": 0.0}}], "lowest_form_over_the_lowest_state_of_Hf_here_eV": {"r²SCAN": 0.0, "PBEsol": 0.0, "RPBE": 0.0}}, {"defect": "Hf in place of Ru, with one Ru vacancy", "searched": {"PET-MAD": {"starts": 40, "forms": 9, "paths": 36}, "r²SCAN": {"forms": 4, "paths": 3}}, "forms": [{"form": "A", "Hf": {"neighbours_A": {"Ru": [2.64, 2.65, 2.67, 2.67, 2.76, 2.76, 2.78, 2.84, 2.84, 2.85, 2.85]}, "next_atom_beyond_those_A": 3.61, "Voronoi_volume_A3": 16.2, "from_the_nearest_Ru_site_A": 0.22, "Bader_charge_e": 1.63}, "emptiest_Ru_site_before_it_was_emptied": {"neighbours_A": {"Ru": [2.64, 2.64, 2.64, 2.64, 2.64, 2.64, 2.7, 2.7, 2.7, 2.7, 2.7, 2.7]}, "next_atom_beyond_those_A": 3.78, "Voronoi_volume_A3": 13.5}, "nearest_atom_to_that_site_now_A": 2.42, "Hf_to_that_A": 2.42, "over_the_lowest_form_eV": {"r²SCAN": 0.0}}, {"form": "B", "Hf": {"neighbours_A": {"Ru": [2.65, 2.65, 2.68, 2.71, 2.71, 2.71, 2.78, 2.78, 2.83, 2.84, 2.95]}, "next_atom_beyond_those_A": 3.59, "Voronoi_volume_A3": 16.0, "from_the_nearest_Ru_site_A": 0.2, "Bader_charge_e": 1.62}, "emptiest_Ru_site_before_it_was_emptied": {"neighbours_A": {"Ru": [2.64, 2.64, 2.64, 2.64, 2.64, 2.64, 2.7, 2.7, 2.7, 2.7, 2.7, 2.7]}, "next_atom_beyond_those_A": 3.78, "Voronoi_volume_A3": 13.5}, "nearest_atom_to_that_site_now_A": 2.5, "Hf_to_that_A": 2.5, "over_the_lowest_form_eV": {"r²SCAN": 0.09}}, {"form": "C", "Hf": {"neighbours_A": {"Ru": [2.7, 2.7, 2.7, 2.7, 2.71, 2.71, 2.76, 2.76, 2.76, 2.76, 2.76, 2.76]}, "next_atom_beyond_those_A": 3.77, "Voronoi_volume_A3": 14.4, "from_the_nearest_Ru_site_A": 0.01, "Bader_charge_e": 1.61}, "emptiest_Ru_site_before_it_was_emptied": {"neighbours_A": {"Ru": [2.64, 2.64, 2.64, 2.64, 2.64, 2.64, 2.7, 2.7, 2.7, 2.7, 2.7, 2.7]}, "next_atom_beyond_those_A": 3.78, "Voronoi_volume_A3": 13.5}, "nearest_atom_to_that_site_now_A": 2.61, "Hf_to_that_A": 4.68, "over_the_lowest_form_eV": {"r²SCAN": 0.32}}], "lowest_form_over_the_lowest_state_of_Hf_here_eV": {"r²SCAN": 2.51, "PBEsol": 2.69, "RPBE": 2.35}, "main_hops": [{"hop": 1, "between_forms": ["B", "B"], "atoms_that_move_A": [["Hf", 2.3]], "Hf_at_the_top": {"neighbours_A": {"Ru": [2.47, 2.51, 2.51, 2.56, 2.92, 2.92, 2.93, 2.93]}, "next_atom_beyond_those_A": 3.5, "Voronoi_volume_A3": 17.7, "Bader_charge_e": 1.61}, "top_over_its_two_ends_eV": {"r²SCAN": [1.02, 1.02]}, "top_over_the_lowest_form_eV": {"r²SCAN": 1.11}}, {"hop": 2, "between_forms": ["B", "one that isn't listed"], "atoms_that_move_A": [["Ru", 2.64]], "Ru_at_the_top": {"neighbours_A": {"Ru": [2.4, 2.45, 2.45, 2.55, 2.8, 2.8, 2.89, 2.89]}, "next_atom_beyond_those_A": 3.36, "Voronoi_volume_A3": 16.8, "Bader_charge_e": 0.04}, "top_over_the_lowest_form_eV": {"r²SCAN": 2.29}}, {"hop": 3, "between_forms": ["B", "C"], "atoms_that_move_A": [["Ru", 2.61]], "Ru_at_the_top": {"neighbours_A": {"Ru": [2.39, 2.44, 2.44, 2.55, 2.81, 2.81, 2.82, 2.82]}, "next_atom_beyond_those_A": 3.48, "Voronoi_volume_A3": 16.7, "Bader_charge_e": 0.04}, "top_over_its_two_ends_eV": {"r²SCAN": [2.27, 2.04]}, "top_over_the_lowest_form_eV": {"r²SCAN": 2.36}}], "lowest_route_in_any_direction": {"hops_in_a_repeat": 6, "repeat_A": 2.7, "highest_hop": 3, "migration_barrier_eV": {"r²SCAN": 2.36, "PBEsol": 2.42, "RPBE": 2.16}}}, {"defect": "Hf as an interstitial, or on a site beside an interstitial Ru atom", "not_calculated": "The learned potential put this defect's forms, and any routes that it found, over 1 eV above another's."}], "at_the_interface": [{"defect": "Hf on a site", "searched": {"PET-MAD": {"starts": 34, "forms": 18}, "r²SCAN": {"forms": 3}}, "forms": [{"form": "A", "Hf": {"height_A": -0.24, "neighbours_A": {"N": [2.4, 2.74, 2.74, 2.74], "Ru": [2.72, 2.73, 2.73, 2.83, 2.83, 2.84, 3.18, 3.18, 3.18], "Si": [3.17, 3.17, 3.18]}, "next_atom_beyond_those_A": 3.89, "Voronoi_volume_A3": 15.6, "from_the_nearest_Ru_site_A": 0.79, "Bader_charge_e": 1.85}, "over_the_lowest_form_eV": {"r²SCAN": 0.0}}, {"form": "B", "Hf": {"height_A": -0.6, "neighbours_A": {"N": [2.09]}, "next_atom_beyond_those_A": 2.73, "Voronoi_volume_A3": 15.8, "from_the_nearest_Ru_site_A": 0.41, "Bader_charge_e": 1.81}, "over_the_lowest_form_eV": {"r²SCAN": 0.01}}], "lowest_form_over_the_lowest_state_of_Hf_here_eV": {"r²SCAN": 0.02, "PBEsol": 0.0, "RPBE": 0.0}}, {"defect": "Hf in place of Ru, with one Ru vacancy", "searched": {"PET-MAD": {"starts": 292, "forms": 260, "paths": 256}, "r²SCAN": {"forms": 19, "paths": 11, "further_tops_looked_at": 3}}, "forms": [{"form": "A", "Hf": {"height_A": -0.29, "neighbours_A": {"N": [2.32, 2.48, 2.89], "Ru": [2.66, 2.73, 2.77, 2.87]}, "next_atom_beyond_those_A": 3.06, "Voronoi_volume_A3": 16.7, "from_the_nearest_Ru_site_A": 0.82, "Bader_charge_e": 1.88}, "emptiest_Ru_site_before_it_was_emptied": {"height_A": -0.91, "neighbours_A": {"N": [2.38, 2.84], "Si": [2.49, 2.83], "Ru": [2.58, 2.6, 2.61, 2.68, 2.7, 2.71, 2.73, 2.83, 2.87]}, "next_atom_beyond_those_A": 3.63, "Voronoi_volume_A3": 13.4}, "nearest_atom_to_that_site_now_A": 2.35, "Hf_to_that_A": 2.35, "over_the_lowest_form_eV": {"r²SCAN": 0.0}}, {"form": "B", "Hf": {"height_A": -0.17, "neighbours_A": {"N": [2.34, 2.41, 2.64], "Ru": [2.67, 2.76, 2.78, 2.88], "Si": [2.86, 2.93]}, "next_atom_beyond_those_A": 3.03, "Voronoi_volume_A3": 15.8, "from_the_nearest_Ru_site_A": 0.89, "Bader_charge_e": 1.88}, "emptiest_Ru_site_before_it_was_emptied": {"height_A": -0.96, "neighbours_A": {"N": [2.49], "Ru": [2.56, 2.62, 2.62, 2.63, 2.66, 2.68, 2.71, 2.82, 2.85], "Si": [2.62]}, "next_atom_beyond_those_A": 3.4, "Voronoi_volume_A3": 14.9}, "nearest_atom_to_that_site_now_A": 2.48, "Hf_to_that_A": 3.18, "over_the_lowest_form_eV": {"r²SCAN": 0.48}}, {"form": "C", "Hf": {"height_A": -0.48, "neighbours_A": {"N": [2.34, 2.51], "Si": [2.67], "Ru": [2.68, 2.73, 2.74, 2.8, 2.95, 2.98, 3.03, 3.05]}, "next_atom_beyond_those_A": 3.48, "Voronoi_volume_A3": 16.6, "from_the_nearest_Ru_site_A": 0.51, "Bader_charge_e": 1.82}, "emptiest_Ru_site_before_it_was_emptied": {"height_A": -1.02, "neighbours_A": {"Ru": [2.55, 2.57, 2.61, 2.61, 2.61, 2.62, 2.68, 2.82, 2.85], "N": [3.03, 3.07], "Si": [3.04]}, "next_atom_beyond_those_A": 3.55, "Voronoi_volume_A3": 15.1}, "nearest_atom_to_that_site_now_A": 2.51, "Hf_to_that_A": 2.84, "over_the_lowest_form_eV": {"r²SCAN": 0.64}}, {"form": "D", "Hf": {"height_A": -0.71, "neighbours_A": {"N": [2.09]}, "next_atom_beyond_those_A": 2.68, "Voronoi_volume_A3": 16.6, "from_the_nearest_Ru_site_A": 0.32, "Bader_charge_e": 1.78}, "emptiest_Ru_site_before_it_was_emptied": {"height_A": -1.18, "neighbours_A": {"Si": [2.3], "Ru": [2.5, 2.52, 2.55, 2.63, 2.64, 2.65, 2.67, 2.69, 2.83]}, "next_atom_beyond_those_A": 3.07, "Voronoi_volume_A3": 13.3}, "nearest_atom_to_that_site_now_A": 2.18, "Hf_to_that_A": 2.62, "over_the_lowest_form_eV": {"r²SCAN": 0.87}}, {"form": "E", "Hf": {"height_A": -0.58, "neighbours_A": {"N": [2.1]}, "next_atom_beyond_those_A": 2.72, "Voronoi_volume_A3": 17.6, "from_the_nearest_Ru_site_A": 0.5, "Bader_charge_e": 1.82}, "emptiest_Ru_site_before_it_was_emptied": {"height_A": -0.98, "neighbours_A": {"N": [2.15], "Ru": [2.56, 2.62, 2.62, 2.63, 2.64, 2.69, 2.7, 2.82, 2.82]}, "next_atom_beyond_those_A": 3.19, "Voronoi_volume_A3": 14.2}, "nearest_atom_to_that_site_now_A": 2.29, "Hf_to_that_A": 2.56, "over_the_lowest_form_eV": {"r²SCAN": 1.1}}], "lowest_form_over_the_lowest_state_of_Hf_here_eV": {"r²SCAN": 0.91, "PBEsol": 1.06, "RPBE": 0.89}, "main_hops": [{"hop": 1, "between_forms": ["B", "C"], "atoms_that_move_A": [["Hf", 3.03]], "Hf_at_the_top": {"height_A": -0.8, "neighbours_A": {"N": [2.29], "Ru": [2.43, 2.59, 2.66, 2.98, 3.0], "Si": [2.76]}, "next_atom_beyond_those_A": 3.36, "Voronoi_volume_A3": 19.1, "Bader_charge_e": 1.76}, "top_over_its_two_ends_eV": {"r²SCAN": [1.79, 1.63]}, "top_over_the_lowest_form_eV": {"r²SCAN": 2.27}}, {"hop": 2, "between_forms": ["D", "E"], "atoms_that_move_A": [["Ru", 2.61]], "Ru_at_the_top": {"height_A": -0.88, "neighbours_A": {"Si": [2.33], "Hf": [2.47], "Ru": [2.49, 2.54, 2.77], "N": [2.74]}, "next_atom_beyond_those_A": 3.07, "Voronoi_volume_A3": 16.6, "Bader_charge_e": -0.46}, "top_over_its_two_ends_eV": {"r²SCAN": [1.79, 1.56]}, "top_over_the_lowest_form_eV": {"r²SCAN": 2.66}}], "lowest_route_along_[2-1-10]": {"hops_in_a_repeat": 23, "repeat_A": {"[2-1-10]": 6.76, "[01-10]": 11.71}, "highest_hop": 2, "migration_barrier_eV": {"r²SCAN": 2.66, "PBEsol": 2.76, "RPBE": 2.44}}, "lowest_route_along_[01-10]": {"hops_in_a_repeat": 23, "repeat_A": {"[2-1-10]": 6.76, "[01-10]": 11.71}, "highest_hop": 2, "migration_barrier_eV": {"r²SCAN": 2.66, "PBEsol": 2.76, "RPBE": 2.44}}}, {"defect": "Hf as an interstitial, or on a site beside an interstitial Ru atom", "searched": {"PET-MAD": {"starts": 269, "forms": 109, "paths": 313}, "r²SCAN": {"forms": 5, "paths": 5}}, "forms": [{"form": "A", "Hf": {"height_A": 1.31, "neighbours_A": {"N": [2.21, 2.28, 2.36, 2.56, 2.63, 2.73], "Ru": [2.61], "Si": [2.74, 2.79]}, "next_atom_beyond_those_A": 2.86, "Voronoi_volume_A3": 14.0, "from_the_nearest_Ru_site_A": 2.45, "Bader_charge_e": 2.03}, "over_the_lowest_form_eV": {"r²SCAN": 0.0}}, {"form": "B", "Hf": {"height_A": 0.89, "neighbours_A": {"N": [2.03, 2.09, 2.26, 2.56], "Si": [2.47], "Ru": [2.54]}, "next_atom_beyond_those_A": 2.6, "Voronoi_volume_A3": 11.8, "from_the_nearest_Ru_site_A": 2.39, "Bader_charge_e": 2.06}, "host_atoms_well_off_their_sites": 1, "over_the_lowest_form_eV": {"r²SCAN": 3.87}}], "lowest_form_over_the_lowest_state_of_Hf_here_eV": {"r²SCAN": 0.0, "PBEsol": 0.08, "RPBE": 0.19}, "main_hops": [{"hop": 1, "between_forms": ["A", "B"], "atoms_that_move_A": [["Hf", 3.21], ["Si", 0.99]], "Hf_at_the_top": {"height_A": 1.0, "neighbours_A": {"N": [1.97, 2.06, 2.26], "Si": [2.48], "Ru": [2.52]}, "next_atom_beyond_those_A": 2.55, "Voronoi_volume_A3": 12.9, "Bader_charge_e": 2.12}, "top_over_its_two_ends_eV": {"r²SCAN": [4.71, 0.85]}, "top_over_the_lowest_form_eV": {"r²SCAN": 4.71}}], "lowest_route_along_[2-1-10]": {"hops_in_a_repeat": 11, "repeat_A": {"[2-1-10]": 13.52, "[01-10]": 0.0}, "highest_hop": 1, "migration_barrier_eV": {"r²SCAN": 4.71, "PBEsol": 4.95, "RPBE": 4.16}}, "lowest_route_along_[01-10]": {"hops_in_a_repeat": 11, "repeat_A": {"[2-1-10]": 6.76, "[01-10]": 11.71}, "highest_hop": 1, "migration_barrier_eV": {"r²SCAN": 4.71, "PBEsol": 4.95, "RPBE": 4.16}}}], "result": {"in the perfect crystal": {"carried_in_r²SCAN_by": "Hf in place of Ru, with one Ru vacancy", "activation_energy_eV": {"r²SCAN": 4.86, "PBEsol": 5.12, "RPBE": 4.51}}, "along [2-1-10]": {"carried_in_r²SCAN_by": "Hf in place of Ru, with one Ru vacancy", "activation_energy_eV": {"r²SCAN": 3.57, "PBEsol": 3.82, "RPBE": 3.33}}, "along [01-10]": {"carried_in_r²SCAN_by": "Hf in place of Ru, with one Ru vacancy", "activation_energy_eV": {"r²SCAN": 3.57, "PBEsol": 3.82, "RPBE": 3.33}}, "segregation_energy_eV_negative_if_bound": {"r²SCAN": -1.89, "PBEsol": -1.97, "RPBE": -1.74}, "easiest_top_over_the_lowest_state_in_the_perfect_crystal_eV": {"r²SCAN": 1.68, "PBEsol": 1.85, "RPBE": 1.58}, "easiest_direction_less_the_perfect_crystal_eV": {"r²SCAN": -1.29, "PBEsol": -1.3, "RPBE": -1.18}, "agreement": "The methods agree on the sign. In r²SCAN, PBEsol and RPBE the activation energy is lower along the interface. They span 0.12 eV, or 9% of the largest.", "with_the_segregation_energy_counted": {"about": "That difference plus the segregation energy is the change in the activation energy of the flux of Hf, while it's dilute and in equilibrium with the perfect crystal. A strongly bound one soon fills its sites, and then gains less.", "easiest_direction_less_the_perfect_crystal_eV": {"r²SCAN": -3.18, "PBEsol": -3.27, "RPBE": -2.93}, "agreement": "The methods agree on the sign. In r²SCAN, PBEsol and RPBE that flux has a lower activation energy along the interface. They span 0.34 eV, or 10% of the largest."}, "log10_rates": {"about": "The common logarithm of (kT/h) exp(−E/kT), per second, with that activation energy as E. The prefactor is assumed, and entropies and correlation are left out, so it may be off by a few powers of ten.", "at_100_C": {"easiest direction": {"r²SCAN": -35.3, "PBEsol": -38.7, "RPBE": -32.1, "spread": 6.6}, "perfect crystal": {"r²SCAN": -52.7, "PBEsol": -56.3, "RPBE": -48.0, "spread": 8.3}}, "at_400_C": {"easiest direction": {"r²SCAN": -13.6, "PBEsol": -15.5, "RPBE": -11.8, "spread": 3.7}, "perfect crystal": {"r²SCAN": -23.2, "PBEsol": -25.2, "RPBE": -20.6, "spread": 4.6}}}}, "structures": {"of": "Hf in place of Ru, with one Ru vacancy, at the interface, relaxed in r²SCAN", "cell_A": [[13.5215, 0.0, 0.0], [-6.7608, 11.71, 0.0], [0.0, 0.0, 24.551]], "interface_at_z_A": 12.28, "symbols": "Si Si Si N N N N Si Si Si N N N N Si Si Si N N N N Si Si Si N N N N Si Si Si N N N N Si Si Si N N N N Ru Ru Ru Ru Ru Ru Ru Ru Ru Ru Ru Ru Ru Ru Ru Ru Ru Ru Ru Ru Ru Ru Ru Ru Ru Si Si Si N N N N Si Si Si N N N N Si Si Si N N N N Si Si Si N N N N Si Si Si N N N N Si Si Si N N N N Si Si Si N N N N Si Si Si N N N N Si Si Si N N N N Si Si Si N N N N Si Si Si N N N N Si Si Si N N N N Si Si Si N N N N Si Si Si N N N N Si Si Si N N N N Si Si Si N N N N Si Si Si N N N N Si Si Si N N N N Ru Ru Ru Ru Ru Ru Ru Ru Ru Ru Ru Ru Ru Ru Ru Ru Ru Ru Ru Ru Ru Ru Ru Ru Ru Ru Ru Ru Ru Ru Ru Ru Ru Ru Ru Ru Ru Ru Ru Ru Ru Ru Ru Ru Ru Ru Ru Ru Ru Ru Ru Ru Ru Ru Ru Ru Ru Ru Ru Ru Ru Ru Ru Ru Ru Ru Ru Ru Ru Ru Ru Ru Ru Ru Ru Ru Ru Ru Ru Ru Ru Ru Ru Ru Ru Ru Ru Ru Ru Ru Ru Ru Ru Ru Ru Ru Ru Ru Ru Ru Ru Ru Ru Ru Ru Ru Ru Ru Ru Ru Ru Ru Ru Ru Ru Ru Ru Ru Ru Ru Ru Ru Ru Hf", "lowest_form_A": [[5.56, 6.4, 21.94], [5.19, 9.4, 21.88], [2.72, 7.6, 21.95], [4.49, 7.79, 22.01], [11.28, 1.07, 21.82], [6.95, 1.43, 21.82], [2.04, 9.21, 21.82], [-1.22, 10.32, 21.88], [5.22, 1.65, 21.95], [-4.0, 11.5, 21.94], [4.5, 0.03, 22.01], [4.53, 5.0, 21.82], [0.17, 5.33, 21.82], [2.06, 1.39, 21.82], [-1.19, 2.46, 21.95], [-1.56, 5.52, 21.94], [9.54, 3.7, 21.88], [-2.23, 3.9, 22.01], [-2.26, 8.89, 21.8], [6.95, 9.22, 21.8], [8.83, 5.32, 21.8], [7.97, 1.47, 23.22], [1.5, 10.07, 23.22], [10.8, 0.17, 23.22], [9.01, 0.0, 23.22], [2.04, 6.82, 23.37], [6.61, 6.43, 23.38], [4.72, 10.33, 23.2], [1.08, 5.34, 23.28], [1.6, 2.17, 23.28], [4.08, 4.2, 23.28], [2.25, 3.9, 23.21], [-4.5, 10.58, 23.38], [-0.18, 10.26, 23.2], [4.88, 2.63, 23.37], [7.9, 9.18, 23.23], [8.38, 6.16, 23.23], [-2.76, 8.08, 23.23], [-4.51, 7.81, 23.18], [8.97, 2.83, 23.2], [-0.17, 2.26, 23.37], [-2.11, 6.41, 23.38], [4.95, 10.17, 0.68], [10.39, 0.82, 0.84], [9.0, 3.11, 0.68], [7.59, 5.4, 0.71], [6.31, 7.77, 0.62], [-5.88, 10.24, 0.71], [-0.46, 0.89, 0.66], [-1.81, 3.14, 0.74], [-3.13, 5.49, 0.62], [-4.51, 7.81, 0.79], [-3.19, 10.16, 0.62], [2.24, 0.79, 0.64], [0.85, 3.18, 0.82], [-0.44, 5.47, 0.64], [-1.72, 7.78, 0.71], [-0.43, 10.15, 0.68], [4.94, 0.76, 0.74], [3.58, 3.05, 0.82], [2.33, 5.48, 0.82], [1.0, 7.76, 0.66], [2.27, 10.11, 0.84], [7.61, 0.78, 0.84], [6.22, 3.07, 0.66], [4.96, 5.45, 0.64], [3.63, 7.81, 0.74], [5.66, 6.36, 13.28], [5.36, 9.5, 13.32], [2.91, 7.54, 13.33], [4.67, 7.86, 13.37], [11.36, 1.17, 13.32], [6.87, 1.37, 13.3], [2.18, 9.09, 13.33], [-1.1, 10.17, 13.3], [5.15, 1.54, 13.32], [-4.01, 11.44, 13.28], [-2.22, 11.56, 13.36], [4.53, 5.01, 13.23], [0.36, 5.22, 13.22], [2.15, 1.4, 13.24], [-1.03, 2.47, 13.25], [-1.38, 5.51, 13.2], [9.56, 3.68, 13.28], [11.37, 3.9, 13.23], [-2.09, 8.76, 13.19], [7.06, 9.3, 13.25], [8.79, 5.22, 13.22], [7.98, 1.38, 14.6], [1.64, 10.05, 14.63], [10.81, 0.23, 14.62], [9.06, -0.02, 14.55], [2.34, 6.7, 14.76], [6.62, 6.34, 14.73], [4.79, 10.34, 14.71], [1.27, 5.33, 14.68], [1.62, 2.25, 14.67], [4.07, 4.09, 14.63], [2.31, 3.89, 14.44], [-4.47, 10.63, 14.75], [-0.12, 10.21, 14.7], [4.72, 2.47, 14.73], [8.06, 9.2, 14.65], [8.35, 6.16, 14.62], [-2.66, 7.91, 14.59], [-4.43, 7.76, 14.56], [9.04, 2.81, 14.68], [-0.11, 2.47, 14.74], [-1.91, 6.34, 14.67], [5.59, 6.36, 16.14], [5.28, 9.42, 16.12], [2.8, 7.62, 16.16], [4.56, 7.8, 16.12], [11.31, 1.04, 16.11], [7.03, 1.43, 16.1], [2.08, 9.22, 16.12], [-1.16, 10.24, 16.11], [5.28, 1.6, 16.14], [-3.95, 11.5, 16.15], [4.57, -0.02, 16.11], [4.56, 4.92, 16.1], [0.28, 5.32, 16.11], [2.09, 1.41, 16.13], [-1.17, 2.45, 16.13], [-1.48, 5.48, 16.11], [9.55, 3.69, 16.11], [11.31, 3.88, 16.09], [-2.19, 8.8, 16.06], [7.04, 9.22, 16.09], [8.83, 5.31, 16.09], [8.01, 1.42, 17.53], [1.57, 10.08, 17.54], [10.8, 0.18, 17.54], [9.05, -0.01, 17.53], [2.28, 6.76, 17.59], [6.57, 6.34, 17.58], [4.78, 10.28, 17.55], [1.25, 5.32, 17.56], [1.57, 2.28, 17.55], [4.05, 4.07, 17.54], [2.29, 3.89, 17.5], [-4.48, 10.66, 17.58], [-0.19, 10.25, 17.55], [4.78, 2.47, 17.57], [8.01, 9.22, 17.54], [8.34, 6.17, 17.52], [-2.71, 7.97, 17.51], [-4.47, 7.79, 17.51], [9.04, 2.86, 17.55], [-0.19, 2.44, 17.58], [-1.98, 6.36, 17.55], [5.57, 6.37, 19.02], [5.25, 9.41, 18.99], [2.77, 7.61, 19.04], [4.53, 7.8, 19.03], [11.31, 1.03, 18.98], [7.01, 1.44, 18.97], [2.04, 9.22, 18.99], [-1.19, 10.27, 18.98], [5.25, 1.61, 19.03], [-3.99, 11.51, 19.03], [4.53, -0.01, 19.03], [4.54, 4.93, 18.98], [0.25, 5.34, 18.98], [2.04, 1.41, 19.0], [-1.19, 2.47, 19.02], [-1.52, 5.51, 19.01], [9.54, 3.71, 18.99], [-2.23, 3.9, 19.02], [-2.22, 8.83, 18.95], [7.01, 9.24, 18.97], [8.8, 5.32, 18.97], [7.99, 1.43, 20.41], [1.54, 10.09, 20.41], [10.79, 0.18, 20.41], [9.02, -0.0, 20.44], [2.25, 6.76, 20.47], [6.55, 6.37, 20.47], [4.74, 10.27, 20.42], [1.22, 5.33, 20.43], [1.55, 2.28, 20.42], [4.02, 4.09, 20.42], [2.26, 3.9, 20.44], [-4.5, 10.66, 20.47], [-0.22, 10.28, 20.42], [4.75, 2.48, 20.46], [7.99, 9.23, 20.4], [8.31, 6.19, 20.4], [-2.74, 7.99, 20.39], [-4.5, 7.8, 20.42], [9.03, 2.86, 20.42], [-0.21, 2.46, 20.47], [-2.02, 6.38, 20.45], [3.63, 10.94, 2.86], [8.99, 1.59, 2.86], [7.64, 3.89, 2.76], [6.3, 6.27, 2.85], [4.98, 8.6, 2.74], [6.29, 10.95, 2.76], [11.73, 1.58, 2.78], [10.34, 3.92, 2.74], [9.0, 6.2, 2.76], [7.62, 8.62, 2.76], [-4.5, 10.93, 2.85], [0.91, 1.55, 2.78], [-0.5, 3.95, 2.81], [-1.83, 6.24, 2.84], [-3.12, 8.62, 2.76], [-1.81, 10.91, 2.74], [3.58, 1.51, 2.81], [2.25, 3.91, 2.83], [0.87, 6.25, 2.78], [-0.44, 8.59, 2.77], [0.88, 10.91, 2.86], [6.28, 1.57, 2.79], [4.96, 3.93, 2.78], [3.65, 6.27, 2.81], [2.25, 8.57, 2.79], [4.96, 10.14, 4.92], [10.35, 0.8, 4.93], [9.0, 3.15, 4.92], [7.65, 5.46, 4.9], [6.28, 7.83, 4.92], [7.63, 10.16, 4.91], [-0.47, 0.79, 4.94], [11.69, 3.13, 4.93], [10.34, 5.46, 4.92], [-4.53, 7.82, 4.9], [-3.16, 10.16, 4.92], [2.23, 0.79, 4.92], [0.87, 3.13, 4.93], [-0.47, 5.48, 4.93], [-1.82, 7.83, 4.9], [-0.49, 10.15, 4.92], [4.94, 0.78, 4.94], [3.59, 3.13, 4.94], [2.23, 5.48, 4.95], [0.88, 7.82, 4.93], [2.24, 10.14, 4.93], [7.62, 0.79, 4.93], [6.29, 3.13, 4.93], [4.94, 5.47, 4.93], [3.59, 7.82, 4.94], [3.58, 10.93, 7.08], [8.99, 1.58, 7.08], [7.64, 3.92, 7.06], [6.29, 6.26, 7.09], [4.91, 8.6, 7.07], [6.27, 10.94, 7.07], [11.71, 1.55, 7.07], [10.35, 3.9, 7.07], [8.99, 6.28, 7.04], [7.65, 8.59, 7.04], [-4.55, 10.96, 7.1], [0.87, 1.58, 7.09], [-0.47, 3.92, 7.09], [-1.82, 6.28, 7.09], [-3.2, 8.6, 7.04], [-1.83, 10.96, 7.07], [3.58, 1.6, 7.1], [2.21, 3.92, 7.1], [0.87, 6.26, 7.1], [-0.48, 8.62, 7.07], [0.87, 10.95, 7.08], [6.28, 1.6, 7.1], [4.92, 3.92, 7.09], [3.56, 6.25, 7.1], [2.21, 8.59, 7.09], [4.91, 10.15, 9.21], [10.33, 0.78, 9.2], [8.98, 3.12, 9.19], [7.71, 5.47, 9.15], [6.29, 7.84, 9.14], [7.59, 10.11, 9.15], [-0.47, 0.77, 9.26], [-1.77, 3.09, 9.15], [10.32, 5.5, 9.14], [-4.54, 7.82, 9.22], [-3.2, 10.16, 9.16], [2.21, 0.86, 9.18], [0.83, 3.14, 9.26], [-0.47, 5.45, 9.19], [-1.87, 7.91, 9.14], [-0.48, 10.19, 9.21], [4.92, 0.88, 9.22], [3.56, 3.19, 9.28], [2.17, 5.45, 9.28], [0.82, 7.85, 9.23], [2.2, 10.15, 9.22], [7.63, 0.81, 9.2], [6.3, 3.18, 9.24], [4.9, 5.46, 9.17], [3.5, 7.79, 9.22], [3.5, 10.95, 11.25], [9.0, 1.54, 11.26], [7.69, 4.01, 11.3], [6.35, 6.28, 11.1], [4.88, 8.48, 11.23], [6.33, 10.85, 11.31], [11.67, 1.4, 11.27], [10.57, 3.93, 11.16], [9.02, 6.21, 11.31], [7.58, 8.6, 11.31], [-4.58, 10.95, 11.12], [0.85, 1.54, 11.45], [-1.88, 6.33, 11.12], [-3.16, 8.65, 11.3], [-1.93, 11.06, 11.22], [3.52, 1.7, 11.38], [0.74, 6.29, 11.31], [-0.6, 8.64, 11.34], [0.89, 11.0, 11.26], [6.38, 1.68, 11.28], [4.96, 4.0, 11.35], [3.51, 6.17, 11.37], [2.09, 8.65, 11.29], [1.91, 4.0, 11.99]], "top_of_the_easiest_route_A": [[5.56, 6.4, 21.94], [5.19, 9.4, 21.88], [2.72, 7.6, 21.95], [4.49, 7.79, 22.01], [11.28, 1.07, 21.82], [6.95, 1.43, 21.82], [2.04, 9.21, 21.82], [-1.22, 10.32, 21.88], [5.22, 1.65, 21.95], [-4.0, 11.5, 21.94], [4.5, 0.03, 22.01], [4.53, 5.0, 21.82], [0.17, 5.33, 21.82], [2.06, 1.39, 21.82], [-1.19, 2.46, 21.95], [-1.56, 5.52, 21.94], [9.54, 3.7, 21.88], [-2.23, 3.9, 22.01], [-2.26, 8.89, 21.8], [6.95, 9.22, 21.8], [8.83, 5.32, 21.8], [7.97, 1.47, 23.22], [1.5, 10.07, 23.22], [10.8, 0.17, 23.22], [9.01, 0.0, 23.22], [2.04, 6.82, 23.37], [6.61, 6.43, 23.38], [4.72, 10.33, 23.2], [1.08, 5.34, 23.28], [1.6, 2.17, 23.28], [4.08, 4.2, 23.28], [2.25, 3.9, 23.21], [-4.5, 10.58, 23.38], [-0.18, 10.26, 23.2], [4.88, 2.63, 23.37], [7.9, 9.18, 23.23], [8.38, 6.16, 23.23], [-2.76, 8.08, 23.23], [-4.51, 7.81, 23.18], [8.97, 2.83, 23.2], [-0.17, 2.26, 23.37], [-2.11, 6.41, 23.38], [4.95, 10.17, 0.68], [10.39, 0.82, 0.84], [9.0, 3.11, 0.68], [7.59, 5.4, 0.71], [6.31, 7.77, 0.62], [-5.88, 10.24, 0.71], [-0.46, 0.89, 0.66], [-1.81, 3.14, 0.74], [-3.13, 5.49, 0.62], [-4.51, 7.81, 0.79], [-3.19, 10.16, 0.62], [2.24, 0.79, 0.64], [0.85, 3.18, 0.82], [-0.44, 5.47, 0.64], [-1.72, 7.78, 0.71], [-0.43, 10.15, 0.68], [4.94, 0.76, 0.74], [3.58, 3.05, 0.82], [2.33, 5.48, 0.82], [1.0, 7.76, 0.66], [2.27, 10.11, 0.84], [7.61, 0.78, 0.84], [6.22, 3.07, 0.66], [4.96, 5.45, 0.64], [3.63, 7.81, 0.74], [5.67, 6.4, 13.23], [5.28, 9.49, 13.31], [2.83, 7.52, 13.33], [4.59, 7.85, 13.32], [11.35, 1.16, 13.33], [6.83, 1.35, 13.33], [2.12, 9.08, 13.32], [-1.15, 10.17, 13.31], [5.12, 1.54, 13.33], [-4.05, 11.43, 13.25], [-2.25, 11.56, 13.35], [4.58, 5.03, 13.18], [0.17, 5.27, 13.22], [2.12, 1.37, 13.21], [-1.18, 2.56, 13.32], [-1.57, 5.54, 13.29], [9.41, 3.6, 13.33], [11.17, 3.92, 13.38], [-2.15, 8.78, 13.23], [6.97, 9.25, 13.15], [8.66, 5.14, 13.38], [7.93, 1.34, 14.64], [1.6, 10.04, 14.63], [10.78, 0.22, 14.63], [9.02, -0.04, 14.55], [2.27, 6.67, 14.74], [6.55, 6.36, 14.75], [4.74, 10.33, 14.71], [1.21, 5.27, 14.62], [1.59, 2.28, 14.61], [4.03, 4.12, 14.59], [2.29, 3.89, 14.49], [-4.53, 10.6, 14.71], [-0.16, 10.21, 14.71], [4.69, 2.48, 14.72], [7.97, 9.19, 14.56], [8.26, 6.12, 14.72], [-2.74, 7.94, 14.63], [-4.5, 7.72, 14.48], [8.97, 2.75, 14.75], [-0.15, 2.5, 14.72], [-2.03, 6.36, 14.75], [5.53, 6.36, 16.14], [5.24, 9.41, 16.11], [2.74, 7.59, 16.15], [4.5, 7.8, 16.11], [11.28, 1.03, 16.11], [6.97, 1.39, 16.12], [2.04, 9.2, 16.12], [-1.21, 10.26, 16.11], [5.22, 1.6, 16.14], [-4.02, 11.5, 16.11], [4.51, -0.02, 16.09], [4.51, 4.92, 16.09], [0.24, 5.31, 16.1], [2.03, 1.41, 16.09], [-1.19, 2.45, 16.14], [-1.52, 5.48, 16.15], [9.51, 3.66, 16.14], [11.27, 3.87, 16.12], [-2.25, 8.82, 16.08], [7.0, 9.2, 16.06], [8.78, 5.28, 16.15], [7.97, 1.4, 17.55], [1.54, 10.07, 17.54], [10.78, 0.17, 17.54], [9.02, -0.02, 17.53], [2.24, 6.75, 17.59], [6.53, 6.35, 17.58], [4.76, 10.27, 17.55], [1.22, 5.31, 17.54], [1.54, 2.27, 17.53], [4.01, 4.08, 17.53], [2.26, 3.88, 17.51], [-4.52, 10.66, 17.56], [-0.22, 10.24, 17.55], [4.74, 2.47, 17.58], [7.97, 9.22, 17.51], [8.29, 6.17, 17.56], [-2.75, 7.97, 17.53], [-4.51, 7.78, 17.5], [9.0, 2.84, 17.58], [-0.21, 2.44, 17.58], [-2.01, 6.36, 17.58], [5.54, 6.37, 19.02], [5.22, 9.41, 18.99], [2.75, 7.6, 19.03], [4.5, 7.79, 19.03], [11.29, 1.02, 18.98], [6.98, 1.44, 18.99], [2.01, 9.21, 18.98], [-1.22, 10.27, 18.99], [5.22, 1.61, 19.02], [-4.01, 11.51, 19.01], [4.5, -0.01, 19.02], [4.52, 4.93, 18.98], [0.22, 5.34, 18.98], [2.02, 1.41, 18.98], [-1.2, 2.46, 19.02], [-1.53, 5.51, 19.03], [9.52, 3.7, 19.0], [-2.25, 3.89, 19.03], [-2.24, 8.83, 18.96], [6.99, 9.24, 18.95], [8.78, 5.31, 18.99], [7.98, 1.43, 20.41], [1.53, 10.09, 20.41], [10.78, 0.18, 20.41], [9.02, -0.01, 20.44], [2.24, 6.76, 20.47], [6.54, 6.37, 20.47], [4.74, 10.27, 20.42], [1.21, 5.32, 20.42], [1.54, 2.28, 20.41], [4.01, 4.09, 20.42], [2.25, 3.9, 20.44], [-4.51, 10.66, 20.46], [-0.23, 10.28, 20.42], [4.74, 2.48, 20.47], [7.97, 9.23, 20.39], [8.29, 6.19, 20.4], [-2.75, 7.99, 20.4], [-4.51, 7.8, 20.41], [9.02, 2.86, 20.43], [-0.22, 2.46, 20.47], [-2.03, 6.38, 20.46], [3.63, 10.95, 2.86], [8.99, 1.59, 2.87], [7.65, 3.9, 2.77], [6.32, 6.28, 2.85], [4.98, 8.61, 2.73], [6.3, 10.95, 2.76], [11.73, 1.58, 2.79], [10.34, 3.92, 2.74], [9.01, 6.21, 2.76], [7.63, 8.62, 2.77], [-4.49, 10.92, 2.84], [0.92, 1.55, 2.78], [-0.49, 3.94, 2.81], [-1.83, 6.24, 2.84], [-3.12, 8.61, 2.76], [-1.8, 10.9, 2.74], [3.6, 1.52, 2.81], [2.25, 3.91, 2.82], [0.88, 6.25, 2.78], [-0.44, 8.59, 2.76], [0.9, 10.91, 2.86], [6.29, 1.58, 2.79], [4.97, 3.93, 2.78], [3.66, 6.27, 2.8], [2.26, 8.57, 2.79], [4.97, 10.15, 4.93], [10.37, 0.81, 4.93], [9.01, 3.16, 4.94], [7.67, 5.48, 4.93], [6.3, 7.83, 4.93], [7.65, 10.16, 4.9], [-0.46, 0.8, 4.92], [11.7, 3.13, 4.93], [10.35, 5.47, 4.93], [-4.5, 7.81, 4.92], [-3.14, 10.16, 4.93], [2.25, 0.79, 4.91], [0.89, 3.13, 4.92], [-0.45, 5.48, 4.91], [-1.8, 7.83, 4.92], [-0.47, 10.15, 4.92], [4.96, 0.79, 4.94], [3.62, 3.13, 4.93], [2.26, 5.49, 4.92], [0.9, 7.82, 4.92], [2.26, 10.15, 4.93], [7.65, 0.8, 4.94], [6.31, 3.14, 4.94], [4.96, 5.47, 4.91], [3.6, 7.82, 4.94], [3.6, 10.95, 7.09], [9.02, 1.6, 7.1], [7.68, 3.94, 7.08], [6.3, 6.26, 7.08], [4.92, 8.62, 7.04], [6.31, 10.94, 7.05], [11.74, 1.56, 7.09], [10.37, 3.9, 7.08], [9.01, 6.27, 7.09], [7.67, 8.6, 7.04], [-4.5, 10.95, 7.07], [0.91, 1.58, 7.09], [-0.44, 3.9, 7.09], [-1.8, 6.27, 7.08], [-3.16, 8.6, 7.05], [-1.78, 10.97, 7.07], [3.62, 1.6, 7.09], [2.26, 3.92, 7.04], [0.91, 6.26, 7.08], [-0.46, 8.61, 7.07], [0.9, 10.96, 7.08], [6.32, 1.61, 7.1], [4.96, 3.94, 7.11], [3.6, 6.25, 7.11], [2.23, 8.6, 7.08], [4.96, 10.19, 9.21], [10.37, 0.79, 9.22], [9.02, 3.17, 9.23], [7.67, 5.58, 9.24], [6.3, 7.84, 9.08], [7.61, 10.11, 9.11], [-0.41, 0.73, 9.25], [-1.73, 3.08, 9.2], [10.36, 5.47, 9.16], [-4.57, 7.85, 9.22], [-3.14, 10.18, 9.13], [2.26, 0.83, 9.16], [0.9, 3.1, 9.26], [-0.42, 5.46, 9.14], [-1.84, 7.87, 9.16], [-0.43, 10.18, 9.2], [4.98, 0.88, 9.2], [3.64, 3.17, 9.25], [2.22, 5.49, 9.25], [0.85, 7.82, 9.24], [2.23, 10.16, 9.21], [7.68, 0.83, 9.21], [6.33, 3.21, 9.27], [4.99, 5.51, 9.22], [3.51, 7.78, 9.2], [3.56, 10.9, 11.25], [9.04, 1.61, 11.28], [7.71, 4.06, 11.34], [4.78, 8.53, 11.18], [6.41, 10.71, 11.37], [11.76, 1.36, 11.29], [10.54, 3.85, 11.24], [6.9, 7.15, 11.39], [-4.54, 10.87, 11.07], [0.99, 1.51, 11.36], [-0.34, 3.9, 11.37], [-1.78, 6.28, 11.12], [-3.06, 8.72, 11.32], [-1.83, 11.09, 11.22], [3.6, 1.7, 11.36], [2.25, 3.9, 11.25], [0.84, 6.22, 11.36], [-0.54, 8.59, 11.31], [0.94, 11.02, 11.26], [6.45, 1.67, 11.29], [4.97, 4.0, 11.35], [3.49, 6.19, 11.37], [2.12, 8.68, 11.28], [9.22, 6.35, 11.74]]}, "run_times": ["search for forms and paths on the learned potential PET-MAD, 17 runs (95 to 319 atoms): 2 to 3,816 s each on 8 vCPUs (AMD EPYC, Intel Xeon).", "search for forms and paths on the learned potential PET-MAD, 2 runs (317 to 319 atoms): 9,431 to 16,055 s each on 16 vCPUs (AMD EPYC, Intel Xeon).", "force constants on the learned potential PET-MAD, from which DFT's optimiser starts, 15 runs (317 to 319 atoms): 133 to 980 s each on 8 vCPUs (AMD EPYC, Intel Xeon).", "r²SCAN relaxations of forms, paths and saddles in the DFT code, 15 runs (317 to 319 atoms): 22 to 247 s each on one H100.", "r²SCAN single point, with a search for lower electronic states, in the DFT code, 12 runs (317 to 319 atoms): 107 to 125 s each on one H100.", "PBEsol stresses of the perfect crystal, for its lattice, in the DFT code (2 atoms): 13 s on 16 vCPUs (AMD EPYC).", "PBEsol single point, with a search for lower electronic states, in the DFT code, 6 runs (317 to 319 atoms): 54 to 64 s each on one H100.", "RPBE stresses of the perfect crystal, for its lattice, in the DFT code (2 atoms): 13 s on 16 vCPUs (AMD EPYC).", "RPBE single point, with a search for lower electronic states, in the DFT code, 6 runs (317 to 319 atoms): 58 to 74 s each on one H100.", "r²SCAN single point, with a search for lower electronic states, in the DFT code (318 atoms): 100 s on one H200.", "PBEsol single point, with a search for lower electronic states, in the DFT code (318 atoms): 60 s on one H200.", "RPBE single point, with a search for lower electronic states, in the DFT code (318 atoms): 60 s on one H200.", "r²SCAN relaxations of forms, paths and saddles in the DFT code, 8 runs (95 to 96 atoms): 362 to 867 s each on 8 vCPUs (AMD EPYC 9755).", "r²SCAN single point, with a search for lower electronic states, in the DFT code, 8 runs (95 to 96 atoms): 584 to 1,354 s each on 8 vCPUs (AMD EPYC, AMD EPYC 9755).", "PBEsol single point, with a search for lower electronic states, in the DFT code, 4 runs (95 to 96 atoms): 355 to 755 s each on 8 vCPUs (AMD EPYC, AMD EPYC 9755).", "RPBE single point, with a search for lower electronic states, in the DFT code, 4 runs (95 to 96 atoms): 338 to 849 s each on 8 vCPUs (AMD EPYC, AMD EPYC 9755)."]}